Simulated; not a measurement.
{"formula": "Cs2Cu2TiSe4", "space_group": "P4_2/mcm", "property": "phonon spectrum", "method": {"name": "harmonic phonons by finite displacements in r²SCAN+rVV10", "program": "The DFT code for the forces and phonopy 4.13 for the interpolation, with our own scripts for the force constants and sums", "known_error": "In our tests of r²SCAN on insulators without moments, the highest optical frequency at Γ, without any longitudinal shift, was typically 1.3% from the measured one (91 crystals) and the entropy at 298 K 1.2% (62), with nine in ten within about 6 and 4%, but one soft polar mode was 30% too low."}, "notes": ["The force constants are from frozen waves at 6 distinct wavevectors, on a superlattice that is at least 11 Å across.", "The LO–TO splitting is from Born charges and ε∞ found by perturbation theory with r²SCAN.", "The optical frequencies at Γ are without the shift of the longitudinal modes.", "The sums over the modes are given whether or not the crystal survives to each temperature, and leave out anharmonicity and thermal expansion.", "An instability between the calculated wavevectors could be missed, as could a weak one to a uniform strain.", "The Debye temperature is that of a Debye spectrum with the same mean frequency, and can lie far from the usual one, which rests on the sound waves.", "The dispersion's lines are in the reciprocal axes of the conventional cell, and run from Γ up to the wave that doubles the primitive cell. A point with * is interpolated, which is least sure for the lowest branches, and can make a real mode imaginary. At ζ = 0 the longitudinal modes have their shift for that direction.", "The remaining notes are on the crystal's structure and ground state.", "r²SCAN+rVV10 puts Cu's and Ag's filled d levels too high, so such a compound's gap is typically 0.6 to 1.1 eV too narrow, and can close."], "values": {"has_imaginary_modes": false, "highest_frequency_cm-1": 358, "optical_frequencies_at_gamma_cm-1": [40, 40, 50, 50, 57, 60, 60, 62, 67, 67, 68, 73, 74, 76, 80, 80, 80, 80, 83, 83, 85, 108, 108, 132, 132, 132, 133, 133, 133, 145, 145, 147, 147, 150, 152, 166, 166, 173, 173, 177, 177, 177, 177, 228, 228, 338, 344, 344, 344, 348, 348], "highest_longitudinal_frequency_at_gamma_cm-1": 358, "frequencies_at_zone_boundary_cm-1": {"Z": [23, 23, 24, 24, 35, 35, 57, 57, 61, 61, 63, 63, 65, 65, 72, 72, 81, 81, 83, 83, 83, 83, 89, 89, 109, 109, 132, 132, 133, 133, 133, 133, 145, 145, 147, 147, 153, 153, 166, 166, 173, 173, 177, 177, 177, 177, 228, 228, 344, 344, 344, 344, 347, 347], "X": [38, 47, 48, 51, 52, 55, 56, 58, 58, 60, 62, 66, 66, 67, 70, 71, 74, 80, 80, 81, 83, 84, 102, 102, 103, 104, 108, 110, 132, 132, 136, 137, 145, 146, 148, 150, 151, 152, 168, 169, 173, 174, 177, 178, 178, 179, 229, 229, 338, 340, 346, 350, 351, 357], "R": [43, 43, 48, 48, 56, 56, 57, 57, 58, 58, 62, 62, 67, 67, 71, 71, 76, 76, 82, 82, 83, 83, 102, 102, 103, 103, 109, 109, 132, 132, 136, 136, 145, 145, 149, 149, 151, 151, 169, 169, 173, 173, 178, 178, 179, 179, 229, 229, 339, 339, 347, 347, 355, 355], "A": [49, 49, 50, 50, 53, 53, 55, 55, 59, 59, 62, 62, 63, 63, 65, 65, 81, 81, 88, 88, 98, 98, 99, 99, 99, 99, 100, 100, 118, 118, 144, 144, 152, 152, 155, 155, 156, 156, 168, 168, 173, 173, 174, 174, 178, 178, 231, 231, 344, 344, 353, 353, 356, 356], "M": [50, 50, 53, 53, 54, 54, 54, 54, 54, 55, 58, 59, 60, 67, 67, 74, 78, 81, 81, 95, 96, 98, 98, 99, 99, 100, 100, 101, 118, 119, 144, 145, 152, 152, 155, 155, 156, 156, 168, 168, 173, 173, 174, 174, 177, 178, 231, 231, 344, 345, 353, 353, 356, 356]}, "dispersion_cm-1": {"(ζ, 0, 0)": {"ζ = 0": [0, 0, 0, 40, 40, 50, 50, 57, 60, 60, 62, 67, 68, 73, 73, 74, 76, 80, 80, 80, 80, 83, 83, 85, 108, 108, 132, 132, 132, 133, 133, 134, 145, 145, 147, 148, 150, 152, 166, 166, 173, 173, 177, 177, 177, 179, 228, 228, 338, 344, 344, 344, 348, 358], "ζ = 1/4*": [26, 28, 43, 48, 50, 50, 53, 60, 60, 62, 64, 65, 67, 68, 71, 71, 74, 76, 77, 78, 85, 85, 86, 88, 108, 108, 121, 122, 132, 133, 136, 137, 145, 146, 147, 149, 150, 152, 167, 167, 173, 173, 178, 178, 179, 179, 228, 228, 338, 341, 345, 349, 349, 358], "ζ = 1/2": [38, 47, 48, 51, 52, 55, 56, 58, 58, 60, 62, 66, 66, 67, 70, 71, 74, 80, 80, 81, 83, 84, 102, 102, 103, 104, 108, 110, 132, 132, 136, 137, 145, 146, 148, 150, 151, 152, 168, 169, 173, 174, 177, 178, 178, 179, 229, 229, 338, 340, 346, 350, 351, 357]}, "(ζ, ζ, 0)": {"ζ = 0": [0, 0, 0, 40, 40, 50, 50, 57, 60, 60, 62, 67, 68, 73, 73, 74, 76, 80, 80, 80, 80, 83, 83, 85, 108, 108, 132, 132, 132, 133, 133, 134, 145, 145, 147, 148, 150, 152, 166, 166, 173, 173, 177, 177, 177, 179, 228, 228, 338, 344, 344, 344, 348, 358], "ζ = 1/4*": [40, 41, 41, 49, 52, 55, 58, 59, 60, 61, 61, 63, 67, 67, 70, 71, 76, 76, 79, 82, 83, 85, 86, 87, 111, 112, 118, 120, 121, 122, 141, 143, 146, 147, 148, 150, 152, 154, 167, 168, 173, 173, 177, 178, 178, 179, 229, 229, 339, 342, 348, 350, 351, 357], "ζ = 1/2": [50, 50, 53, 53, 54, 54, 54, 54, 54, 55, 58, 59, 60, 67, 67, 74, 78, 81, 81, 95, 96, 98, 98, 99, 99, 100, 100, 101, 118, 119, 144, 145, 152, 152, 155, 155, 156, 156, 168, 168, 173, 173, 174, 174, 177, 178, 231, 231, 344, 345, 353, 353, 356, 356]}, "(0, 0, ζ)": {"ζ = 0": [0, 0, 0, 40, 40, 50, 50, 57, 60, 60, 62, 67, 67, 68, 73, 74, 76, 80, 80, 80, 83, 83, 85, 93, 108, 112, 132, 132, 132, 133, 133, 133, 145, 145, 147, 147, 152, 154, 166, 166, 173, 173, 177, 177, 177, 177, 228, 228, 344, 344, 344, 344, 348, 348], "ζ = 1/4*": [12, 12, 18, 34, 34, 50, 54, 54, 60, 60, 63, 66, 66, 67, 72, 73, 81, 81, 81, 82, 83, 83, 84, 92, 108, 111, 132, 132, 132, 133, 133, 133, 145, 145, 147, 147, 153, 153, 166, 166, 173, 173, 177, 177, 177, 177, 228, 228, 344, 344, 344, 344, 347, 347], "ζ = 1/2": [23, 23, 24, 24, 35, 35, 57, 57, 61, 61, 63, 63, 65, 65, 72, 72, 81, 81, 83, 83, 83, 83, 89, 89, 109, 109, 132, 132, 133, 133, 133, 133, 145, 145, 147, 147, 153, 153, 166, 166, 173, 173, 177, 177, 177, 177, 228, 228, 344, 344, 344, 344, 347, 347]}}, "density_of_states": {"bin_width_cm-1": 20, "percent_of_modes": [0, 2, 15, 18, 9, 7, 5, 13, 15, 0, 0, 4, 0, 0, 0, 0, 1, 10]}, "mean_frequency_cm-1": 137, "mean_frequency_by_element_cm-1": {"Cs": 63, "Cu": 122, "Ti": 288, "Se": 144}, "debye_temperature_of_the_mean_frequency_K": 262, "widest_gap_cm-1": 107, "branch_groups": [{"branches": 38, "range_cm-1": [0, 156], "kinetic_energy_percent": {"Se": 39, "Cs": 31, "Cu": 25}}, {"branches": 8, "range_cm-1": [166, 180], "kinetic_energy_percent": {"Se": 71, "Cu": 28}}, {"branches": 2, "range_cm-1": [228, 231], "kinetic_energy_percent": {"Se": 97}}, {"branches": 6, "range_cm-1": [338, 358], "kinetic_energy_percent": {"Ti": 75, "Se": 24}}], "zero_point_energy_meV_per_atom": 25.4, "vibrational_free_energy_meV_per_atom": {"50 K": 24, "100 K": 18, "200 K": -8, "298 K": -45, "600 K": -202, "1000 K": -469}, "vibrational_entropy_J_per_K_mol_atoms": {"50 K": 6.9, "100 K": 17.2, "200 K": 31.4, "298 K": 40.7, "600 K": 57.7, "1000 K": 70.3}, "isochoric_heat_capacity_J_per_K_mol_atoms": {"50 K": 11.1, "100 K": 18.2, "200 K": 22.5, "298 K": 23.8, "600 K": 24.6, "1000 K": 24.8}, "isochoric_specific_heat_at_298_K_J_per_g_K": 0.283, "mean_on_site_force_constant_N_per_m": {"Cs": 33, "Cu": 64, "Ti": 265, "Se": 120}, "rms_displacement_along_one_axis_at_298_K_Å": {"Cs": 0.13, "Cu": 0.123, "Ti": 0.09, "Se": 0.107}, "rms_displacement_along_one_axis_at_0_K_Å": {"Cs": 0.046, "Cu": 0.052, "Ti": 0.042, "Se": 0.044}, "rms_displacement_by_axis_at_298_K_Å": {"Cs": {"c": 0.132, "perpendicular to c": 0.129}, "Cu": {"c": 0.135, "perpendicular to c": 0.117}, "Ti": {"c": 0.097, "perpendicular to c": 0.086}, "Se": {"c": 0.113, "perpendicular to c": 0.104}}}, "structure": {"cell": {"a": 5.815, "c": 14.292}, "sites": [["Cs", "4i", 0.2592, 0.2592, 0], ["Cu", "4e", 0, 0.5, 0.25], ["Ti", "2b", 0, 0, 0.25], ["Se", "8o", 0.242, 0.242, 0.3439]], "relaxed_in": "r²SCAN+rVV10", "starting_structure": "a measured one from the Crystallography Open Database"}, "ground_state": {"method": "r²SCAN+rVV10", "program": "dft", "energy_above_hull_meV_per_atom": 0, "magnetic_order": "none"}, "notes_on_the_results": {"notes": ["The zone's boundary is listed only where a wave doubles the cell. The softest mode there has 42% of its kinetic energy on Se, 31% on Cs and 21% on Cu, and moves the atoms mostly perpendicular to c. Cu moves furthest."]}, "run_times": {"this_property": ["r²SCAN+rVV10 single point (18 atoms, 64 k-points): 33 s on 4 vCPUs (AMD EPYC).", "r²SCAN+rVV10 single point, 39 runs: from 25 s (18 atoms, 64 k-points) to 68 s (36 atoms, 32 k-points) on 16 vCPUs (AMD EPYC), summing to 29 min.", "r²SCAN DFPT permittivity and Born charges with their ground state (18 atoms, 32 k-points, further k-points of its own for the field's response): 49 s on 16 vCPUs (AMD EPYC).", "phonopy, phonon spectrum and thermal properties from given force constants (18 atoms): 2 s on 4 vCPUs (AMD EPYC).", "phonopy, phonon density of states from given force constants (18 atoms): 2 s on 4 vCPUs (AMD EPYC).", "phonopy, phonon dispersion from given force constants (18 atoms): 2 s on 4 vCPUs (AMD EPYC).", "Together these used 8.1 vCPU-hours."]}}